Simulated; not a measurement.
{"formula": "LiEuPSe4", "space_group": "Ama2", "property": "relaxed structure and ground state", "method": {"name": "B3LYP", "program": "our DFT code", "in_general": "The crystal is relaxed with density functional theory in our DFT code, a plane-wave PAW code, using B3LYP, a hybrid functional that was fitted to molecules, with a fifth of exact exchange, with spin. DFT starts from a learned potential's guess (PET-MAD or PET-OMat) where that lies near the starting structure, and from the starting structure too where the guess goes far. A few collinear magnetic orders are tried wherever a moment survives, and the relaxation keeps the starting symmetry unless such an order lowers it. All this is at 0 K, for perfectly ordered crystals, without zero-point energy, spin–orbit coupling, a Hubbard U or long-range dispersion forces. Here r²SCAN relaxes each crystal first and searches its magnetic orders. B3LYP then relaxes it again on a coarser k-mesh, and its energy is corrected to the usual mesh by the change that r²SCAN shows between the two. In HSE06, where we tested it, that leaves an error of about 2 meV per atom in an insulator, and up to 20 in a metal. Where both functionals give a crystal no moments and a gap of over 0.15 eV, and r²SCAN shows that the coarser mesh displaces its structure, that is corrected in the same way.", "caveats": ["With divalent europium a hybrid's gap can depend on the code. In HSE06, on the same structures of 18 such crystals, VASP's gap was 6 to about 75% narrower than that of our DFT code, with a median of 13%. The difference was mostly about 0.2 eV, so it matters most in narrow gaps. Our DFT code is probably nearer to HSE06's own result, since its all-electron and PAW gaps agreed within 3% in three such crystals, though no independent code has confirmed that."]}, "notes": ["Eu's 4f electrons are in the valence. Functionals often place such levels poorly, and we haven't tested B3LYP on them."], "caution": "Some of these results are doubtful; see the notes after them.", "structure": {"cell": {"a": 9.54, "b": 10.306, "c": 8.592}, "sites": [["Li", "4a", 0, 0, 0], ["Eu", "4a", 0, 0, 0.4394], ["P", "4b", 0.25, 0.2199, 1.007], ["Se", "4b", 0.25, 0.041, 0.1618], ["Se", "4b", 0.25, 0.4058, 0.1411], ["Se", "8c", 0.0575, 0.209, 0.8618]], "relaxed_in": "B3LYP", "starting_structure": "a calculated one from the Materials Project", "before_relaxation": {"space_group": "Ama2", "cell": {"a": 9.713, "b": 10.012, "c": 7.593}, "sites": [["Li", "4a", 0, 0, 0], ["Eu", "4a", 0, 0, 0.4746], ["P", "4b", 0.25, 0.2159, 0.9989], ["Se", "4b", 0.25, 0.0291, 0.1695], ["Se", "4b", 0.25, 0.3995, 0.1691], ["Se", "8c", 0.0569, 0.213, 0.8348]]}}, "values": {"volume_Å3_per_atom": 30.17, "density_g_per_cm3": 3.98, "formation_energy_eV_per_atom": -1.05, "band_gap_eV": 2.22, "least_direct_gap_eV": 2.22, "magnetic_order": "antiferromagnetic", "net_spin_moment_μB_per_formula_unit": 0.0, "largest_atomic_spin_moment_μB": 6.92}, "notes_on_the_results": {"notes": ["Relaxed LiEuPSe₄: space group Ama2, 14 atoms in the primitive cell, 30.17 Å³ per atom, 3.98 g/cm³", "Neighbours: Li has 4 Se (2 at 2.52 and 2 at 2.79 Å) [LiSe₄, with angles of 85, 120, 123 and 124°]. Eu has 6 Se (2 at 3.10, 2 at 3.12 and 2 at 3.40 Å). P has 4 Se (2 at 2.22, 1 at 2.24 and 1 at 2.27 Å). Se1 has 1 P at 2.27 Å, 2 Li at 2.79 Å and 2 Eu at 3.40 Å. Se2 has 1 P at 2.24 Å and 2 Eu at 3.10 Å. Se3 has 1 P at 2.22 Å, 1 Li at 2.52 Å and 1 Eu at 3.12 Å. The shortest Li–Eu distance is 3.77 Å and Eu–P 3.79 Å.", "Formation energy: −1.050 eV per atom, from bcc Li (space group Im-3m), distorted bcc Eu (space group Cmme, antiferromagnetic in the lowest state that our search found in B3LYP), black P (space group Cmce; measured enthalpies usually start from red P or else from white P, which lies higher) and trigonal Se (space group P3_121).", "Magnetism: undecided, since B3LYP can't rank its best parallel and opposed orders. The results here are for the one that is antiferromagnetic, with no net moment. Spins are parallel out to 4.77 Å, and opposed in all of the Eu–Eu pairs at 6.71 Å and in all at 8.23 Å. The spins form alternating (010) layers, 5.2 Å apart. The moments within atomic spheres, whose radii are about 0.4 of each atom's shortest bond and so grow with it, are Eu ±6.92 μB. r²SCAN searched the magnetic orders from nine collinear starts, and its best with opposed spins was then relaxed in B3LYP too. In B3LYP that lies 0.1 meV per Eu above parallel spins, give or take 28 on these k-meshes, which is too little to rank them. The order that can't be ranked against this one has a net moment. r²SCAN favours opposed spins, so an order that wasn't run in B3LYP may lie lower than either. So that difference isn't given as the energy between orders. In r²SCAN itself, the best order with opposed spins lies 1.7 meV per Eu below parallel spins.", "r²SCAN had relaxed the crystal to 25.94 Å³ per atom.", "The first relaxation, in r²SCAN, ended with no gap, so B3LYP was also started from the starting structure. That start ended within 4 meV per atom of the first, which is too near to rank them on these k-meshes. The first one's result is given.", "Band gap (B3LYP): 2.22 eV, direct. That is in the zone of the magnetic cell, which is twice as large as the crystal's primitive cell and folds its bands. On this structure r²SCAN's gap is 0.37 eV, and direct."]}, "run_times": {"this_calculation": ["Our DFT code, r²SCAN single point, 6 runs (spin-polarised): from 18 s (14 atoms, 32 k-points) to 46 s (28 atoms, 8 k-points) on 4 vCPUs (AMD EPYC), summing to 2.8 min.", "Our DFT code, r²SCAN single point, 34 runs (spin-polarised): from 11 s (14 atoms, 96 k-points, light settings) to 79 s (28 atoms, 128 k-points) on 16 vCPUs, summing to 19 min.", "Our DFT code, r²SCAN relaxation (14 atoms, 108 k-points, spin-polarised, 6 steps): 55 s on 16 vCPUs (Intel Xeon).", "Our DFT code, r²SCAN+U single point, 15 runs (spin-polarised): from 17 s (14 atoms, 32 k-points, light settings) to 51 s (28 atoms, 8 k-points, light settings) on 4 vCPUs, summing to 7.8 min.", "Our DFT code, r²SCAN+U single point, 12 runs (spin-polarised): from 9 s (28 atoms, 12 k-points, light settings) to 42 s (28 atoms, 54 k-points) on 16 vCPUs, summing to 4.1 min.", "Our DFT code, B3LYP single point, 3 runs (28 atoms, 8 k-points, spin-polarised): 32 to 88 s each on 32 vCPUs (AMD EPYC), summing to 2.8 min.", "Our DFT code, B3LYP single point, 2 runs (14 atoms, 16 k-points, spin-polarised): 54 to 91 s each on 16 vCPUs.", "Our DFT code, PBEsol+U single point, 4 runs (spin-polarised): from 8 s (14 atoms, 8 k-points) to 15 s (28 atoms, 4 k-points) on 4 vCPUs (AMD EPYC), summing to 45 s.", "Our DFT code, B3LYP single point, 2 runs (28 atoms, 8 k-points, spin-polarised): 4.5 to 6.4 min each on 32 vCPUs (AMD EPYC).", "Our DFT code, B3LYP single point, 2 runs (14 atoms, 16 k-points, spin-polarised): 3.1 to 4.3 min each on 16 vCPUs.", "Our DFT code, B3LYP relaxation, 4 runs (28 atoms, 8 k-points, spin-polarised): from 63 s (2 steps) to 3.5 min (9 steps) on 32 vCPUs (AMD EPYC), summing to 9.2 min.", "Our DFT code, B3LYP relaxation, 4 runs (14 atoms, spin-polarised): from 87 s (32 k-points, 2 steps) to 5.8 min (16 k-points, 8 steps) on 16 vCPUs (AMD EPYC), summing to 13 min.", "Our DFT code, r²SCAN single point with band energies, 2 runs (28 atoms, 54 k-points, spin-polarised): 70 s (bands at 21 k-points) and 2.9 min (bands at 67 k-points) on 16 vCPUs (AMD EPYC).", "Our DFT code, B3LYP single point with band energies (28 atoms, 8 k-points, bands at 1 k-point, spin-polarised): 73 s on 32 vCPUs (Intel Xeon).", "Together these used 27 vCPU-hours."]}}